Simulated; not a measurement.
{"formula": "RuP3", "space_group": "P-1", "property": "point defect", "of": {"defect": "interstitial H"}, "method": {"name": "r²SCAN supercell at one k-point, searched from several starting structures in PBEsol, corrected for its size, and set against HSE06's band edges", "program": "VASP 6.6.1, with our DFT code for the band edges and the permittivity, and pydefect 0.10.1 for the correction", "known_error": "Hydrogen's levels were 0.07 eV from measured ones on average in eight semiconductors; formation energies were 0.5 eV off for Schottky and Frenkel pairs, nearly all in halides, and a like calculation of neutral oxygen vacancies was 0.8 eV off."}, "notes": ["Charges from +1 to −3 were calculated, in a supercell of 64 atoms whose images lie 9.5 Å apart. There, at one mean-value k-point, away from Γ, VASP relaxed 20 defect structures with PBEsol, and then, with r²SCAN, the best at each charge that the defect held. A relaxation stops, often at its first step in the second functional, once it is predicted to gain under 4 meV more in the first or 8 meV in the second, and that gain is counted. One that runs out of steps may have up to 50 meV left. The size correction (after Kumagai and Oba) uses a static permittivity of 20 to 21 by axis.", "H₂ is taken as no richer than at 1000 K and 1 bar, and all else is at 0 K.", "The remaining notes are on the crystal's structure and ground state.", "The gap in r²SCAN is typically 20 to 30% too narrow, by our tests."], "caution": "Some of these results are doubtful; see the notes after them.", "structure": {"cell": {"a": 5.895, "b": 5.953, "c": 8.118, "alpha": 68.66, "beta": 70.26, "gamma": 72.78}, "sites": [["Ru", "2i", 0.2232, 0.3664, 0.0437], ["Ru", "2i", 0.2726, 0.0699, 0.6278], ["P", "2i", 0.1604, 0.7815, 0.3424], ["P", "2i", 0.1774, 0.6619, 0.7658], ["P", "2i", 0.1825, 0.0519, 0.9409], ["P", "2i", 0.3068, 0.4713, 0.5521], ["P", "2i", 0.3297, 0.0814, 0.3195], ["P", "2i", 0.3476, 0.6832, 0.0855]], "relaxed_in": "r²SCAN", "starting_structure": "a calculated one from the Materials Project"}, "values": {"host_band_gap_eV": 1.93, "stable_charges": [1, -1], "transition_levels": [{"charges": "+1/-1", "above_valence_band_eV": 1.68, "below_conduction_band_eV": 0.25}], "formation_energy_with_fermi_level_at_valence_band_top_eV": {"+1": 0.47, "-1": 3.84, "-2": 6.07}, "formation_energy_with_fermi_level_in_mid_gap_eV": 1.44, "growth_for_these_energies": {"favours_the_defect": "most", "chemical_potentials_from_elements_at_0_K_eV": {"H": -0.71}, "in_equilibrium_with": ["H₂ gas at 1000 K and 1 bar"]}}, "ground_state": {"method": "r²SCAN", "program": "our DFT code", "energy_above_hull_meV_per_atom": 0, "magnetic_order": "none"}, "notes_on_the_results": {"notes": ["Aligned by the mean electrostatic potential, HSE06's valence-band top lies 0.57 eV below r²SCAN's, and its conduction-band bottom 0.18 eV above r²SCAN's, whose gap is 1.17 eV with the supercell's settings. Unless it is said below, a deep level stays put while those edges move, so its depth changes by that edge's shift.", "The level (+1/−1) takes more than one electron at once (negative U), and there the charge 0 lies 0.22 eV higher by a hydrogen-like estimate.", "At a charge of +1, it has 1 Ru at 1.58 Å. At a charge of −1, it has 1 P at 1.44 Å.", "At a charge of −2, where it isn't stable, the last carriers may be the band's own, which only so small a cell holds near the defect. Only its likeliest places were calculated, so a lower one may have been missed. Only the nearest neighbours are listed, so longer bonds may be left out."]}, "run_times": {"this_property": ["Our DFT code, r²SCAN single point (16 atoms, 48 k-points): 12 s on 4 vCPUs (AMD EPYC).", "Our DFT code, HSE06 single point with band energies (16 atoms, 75 k-points, bands at 5 k-points): 6.0 min on 16 vCPUs (AMD EPYC).", "Our DFT code, r²SCAN single point with band energies (16 atoms, 75 k-points, bands at 4 k-points): 7 s on 16 vCPUs (AMD EPYC).", "Our DFT code, r²SCAN DFPT Γ-point phonons, permittivity and Born charges with their ground state (16 atoms, 112 k-points, further k-points of its own for the field's response): 2.4 min on 16 vCPUs (AMD EPYC).", "pydefect, finite-size charge corrections, 22 runs: 2 to 3 s each on 4 vCPUs (AMD EPYC), summing to 45 s.", "Its runs, timed or not, include those on the perfect crystal, and any on an element, but not those behind its hull of competing phases."]}}